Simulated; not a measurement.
{"formula": "Fe2Co3", "space_group": "R-3m", "property": "magnetic ground state among collinear orders", "method": {"name": "r²SCAN", "program": "dft", "known_error": "On metals of V to Ni other than oxides and halides in our tests, it told rightly whether a magnet has a net moment or is an antiferromagnet in 82 of 96, made strong magnets' net moments 14% too large on average, and gave moments to 13 of 22 that have no magnetic order. Its competing phases and elements may have used any of our builds. Put on one zero, their energies agreed within 0.13 meV per atom in nine of ten, but about one magnetic run in fifty ended in another state."}, "notes": ["The moments are spins alone, and a site's is that within a sphere whose radius is about 0.4 of its atom's shortest bond.", "A label such as Co1 counts that element's sites, in the structure's order.", "Moments that are too large can reverse the polarisation's sign, as they do in iron.", "r²SCAN puts the magnetic metals Cr, Fe and Co too low in energy beside many of their compounds, so one that has been made can seem unstable, most of all where that element is among its competing phases.", "In our tests r²SCAN made most magnetic metals' net moments too large, a few by over half. A weak moment can be several times too large, and even a large one may not be real."], "caution": "Some of these results are doubtful; see the notes after them.", "structure": {"cell": {"a": 3.995, "c": 12.273}, "sites": [["Fe", "6c", 0, 0, 0.3993], ["Co", "3a", 0, 0, 0], ["Co", "6c", 0, 0, 0.2009]], "relaxed_in": "r²SCAN", "starting_structure": "a calculated one from the Alexandria database"}, "values": {"magnetic_order": "ferromagnetic", "kind_of_order_is_decided_in_this_method": true, "net_moment_μB_per_formula_unit": 11.36, "magnetisation_T": 2.34, "site_moments_μB": {"Fe": 2.99, "Co1": 1.96, "Co2": 2.02}, "spin_polarisation_at_fermi_level_percent": -48, "list_of_orders": [{"order": "parallel spins", "energy_meV_per_magnetic_atom": 0}, {"order": "spins opposed in none of the Co2–Fe pairs at 2.44 Å, none of the Co1–Fe pairs at 2.44 Å and all of the Co2–Co2 pairs at 2.45 Å", "energy_meV_per_magnetic_atom": 205}, {"order": "spins opposed in 1/4 of the Co2–Fe pairs at 2.44 Å, 1/3 of the Co1–Fe pairs at 2.44 Å and 1/3 of the Co2–Co2 pairs at 2.45 Å", "energy_meV_per_magnetic_atom": 250}, {"order": "spins opposed in all of the Co2–Fe pairs at 2.44 Å, none of the Co1–Fe pairs at 2.44 Å and none of the Co2–Co2 pairs at 2.45 Å", "energy_meV_per_magnetic_atom": 444}]}, "ground_state": {"method": "r²SCAN", "program": "dft", "energy_above_hull_meV_per_atom": 28}, "notes_on_the_results": {"notes": ["By their coarse meshes of k-points, the list's energies can be several meV off.", "The polarisation is averaged over about 0.1 eV, and is negative since it favours the minority spin.", "Another structure of this formula, one from Alexandria in space group I4/mmm, lies 28 meV per atom below the crystal.", "This is the lowest state found from 20 collinear starts. The list's distances and energies, per Fe or Co atom, are from rougher runs with fewer k-points, on the structure relaxed from parallel spins. With the two compared states relaxed and with the full k-points, the best other state lies 194 meV per Fe or Co atom higher. The list leaves out further states, from +283 up."]}}